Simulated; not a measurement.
{"formula": "Y3Ga5O12", "space_group": "Ia-3d", "property": "the gap and the moments in a hybrid functional", "method": {"name": "a hybrid functional, starting from the crystal as relaxed in r²SCAN", "program": "dft", "settings": {"hybrid": "r2SCAN0"}, "run_in": "r²SCAN0", "as_run": ["The DFT code calculated the crystal as relaxed in r²SCAN, with no atom moved, in r²SCAN0, which has 25% exact exchange at every range, with the rest of exchange and correlation from r²SCAN."], "in_general": "Bands and any moments are made self-consistent in the hybrid from the ground state's magnetic order, with atoms held and without spin–orbit coupling. The less a crystal screens, the more exact exchange it needs. In our tests against 125 nonmagnetic solids' measured gaps, HSE06 was mostly nearer where PBE0 gave under 5 eV, which averaged 0.5 too wide. PBE0 was nearer above. Beyond 6.5 eV both fell short. The DFT code gives the levels and the moments, and our own scripts find the band edges among them."}, "notes": ["The DFT code calculated the crystal as relaxed in r²SCAN, with no atom moved, in r²SCAN0, which has 25% exact exchange at every range, with the rest of exchange and correlation from r²SCAN."], "structure": {"cell": {"a": 12.282}, "sites": [["Y", "24c", 0.125, 0, 0.25], ["Ga", "16a", 0, 0, 0], ["Ga", "24d", 0.375, 0, 0.25], ["O", "96h", 0.0276, 0.0552, 0.6499]], "relaxed_in": "r²SCAN", "starting_structure": "a measured one from the Crystallography Open Database"}, "values": {"band_gap_by_r²SCAN0_in_eV": 6.5}, "notes_on_the_results": {"notes": ["Band gap (r²SCAN0): 6.50 eV, direct, at Γ. r²SCAN's own gap is 4.27 eV, and direct."]}, "run_times": {"this_calculation": ["r²SCAN0 single point with band energies (80 atoms, 2×2×2 k-mesh, bands at 1 k-point): 4.7 min on 32 vCPUs (AMD EPYC)."]}}